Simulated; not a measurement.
{"formula": "Li2PbPuCl8", "space_group": "P-1", "property": "magnetic ground state among collinear orders", "method": {"name": "r²SCAN+rVV10", "program": "dft", "known_error": "On compounds of Ce, Yb and the actinides in our tests, it told rightly whether a magnet has a net moment or is an antiferromagnet in 29 of 41, and gave moments to 30 of 43 that have no magnetic order."}, "notes": ["The moments are spins alone, and a site's is that within a sphere whose radius is about 0.4 of its atom's shortest bond.", "The values with spin–orbit coupling rest on a further run, with no atom moved and the spins started along c. All the others leave it out. A small change in an actinide's spin doesn't show that the coupling matters little.", "A partly filled 5f shell has several states in r²SCAN, and a calculation can end in one that is up to 0.1 eV per atom above the lowest, with another gap and another ranking of the magnetic orders.", "The moments on plutonium are the spins alone, without the orbital moment, which opposes the spin and is usually as large or larger. The real moments on plutonium, and their order, may be quite different, or they may vanish.", "r²SCAN puts the filled 5f levels of plutonium too high and the empty ones too low, so the real gap may be much wider than r²SCAN's, as it was by 1.5 to 2 eV in our tests of three dioxides."], "caution": "Some of these results are doubtful; see the notes after them.", "values": {"magnetic_order": "ferromagnetic", "kind_of_order_is_decided_in_this_method": false, "net_moment_μB_per_formula_unit": 4.0, "magnetisation_T": 0.14, "site_moments_μB": {"Pu": 3.85}, "with_spin_orbit": {"sizes_of_spin_moments_μB": {"Pu": 3.66}, "net_spin_moment_μB_per_formula_unit": 3.85}, "without_it_on_the_same_k_points": {"sizes_of_spin_moments_μB": {"Pu": 3.85}, "net_spin_moment_μB_per_formula_unit": 4.0}, "list_of_orders": [{"order": "parallel spins", "energy_meV_per_magnetic_atom": 0}, {"order": "spins opposed in none of the Pu–Pu pairs at 6.25 Å, none at 6.49 Å and all at 8.52 Å", "energy_meV_per_magnetic_atom": 0.0}, {"order": "spins opposed in all of the Pu–Pu pairs at 6.25 Å, none at 6.49 Å and all at 8.52 Å", "energy_meV_per_magnetic_atom": 0.1}, {"order": "spins opposed in none of the Pu–Pu pairs at 6.25 Å, all at 6.49 Å and all at 8.52 Å", "energy_meV_per_magnetic_atom": 0.1}]}, "structure": {"cell": {"a": 6.249, "b": 6.489, "c": 8.521, "alpha": 71.68, "beta": 89.56, "gamma": 79.32}, "sites": [["Li", "2i", 0.4585, 0.3549, 0.1743], ["Pb", "1a", 0, 0, 0], ["Pu", "1b", 0, 0, 0.5], ["Cl", "2i", 0.1241, 0.2284, 0.6709], ["Cl", "2i", 0.0949, 0.2639, 0.2083], ["Cl", "2i", 0.3801, 0.751, 0.5549], ["Cl", "2i", 0.423, 0.7357, 0.0602]], "relaxed_in": "r²SCAN+rVV10", "starting_structure": "a calculated one from the Alexandria database"}, "ground_state": {"method": "r²SCAN+rVV10", "program": "dft", "energy_above_hull_meV_per_atom": 58}, "notes_on_the_results": {"notes": ["By their coarse meshes of k-points, the list's energies can be several meV off.", "The lowest orders that were compared lie within 1 meV per magnetic atom of each other, so in this method the crystal would order only below about 10 K, if at all, unless other pairs of spins couple more strongly.", "The magnetic order is undecided, since the lowest states are too close to rank with confidence. One of them has opposed spins and no net moment, and the values are for another.", "This is the lowest state found from eight collinear starts. The list's distances and energies, per Pu, are from rougher runs with fewer k-points, on the structure relaxed from parallel spins. With the full k-points, and relaxed only where that promised a gain, the best other state lies 0.2 meV per Pu higher. The gap depends on the order: in r²SCAN+rVV10 and on the same k-points, another state, with opposed spins and no net moment, has a gap that is 0.10 eV wider. The list leaves out further states, from +0.2 up."]}}